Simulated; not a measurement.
{"formula": "K2Pb(SO4)2", "space_group": "R-3m", "property": "orbital make-up of the electronic states", "method": {"name": "r²SCAN, with Löwdin's projections of the states", "program": "our DFT code", "known_error": "In our tests on 61 crystals, our DFT code and VASP agreed within 0.05 eV on a centre and 1 point on a share nine times in ten, but another choice of orbitals often changes a share by 10 to 60% of itself, and typically moves a centre by 0.1 eV, or by 0.3 for an early metal's d and 0.7 for a metal's p."}, "notes": ["Our DFT code projects the states on free atoms' orbitals, made orthogonal by Löwdin's method, and our own script averages over energy, so counts and shares are approximate.", "A shell's centre is the mean energy of the middle 80% of its filled states, over all its element's atoms, and its marks are the means around their 10% and 90% points. Its count includes its share of the bonds, so a formally empty shell has one too.", "What a shell has below the lowest energy that is counted, as in the 2s bands of N, O and F, is left out, so its count can be short.", "Energies are from the valence-band top, and states are counted down to −12 eV, or −17 for K 3p and Pb 6s. A shell may have gaps between its marks, so its centre is a mean and needn't be a level. Weight in a distant band can pull a mark far out, and the centre too.", "The shares of the highest filled and the lowest empty state are means over any states that are degenerate with them. Those within 0.3 eV can differ, since a flatter band nearby can outweigh that state.", "The rest of the states lies in shells that aren't named, such as most elements' outer s, or in no orbital, as between the atoms. Most metals' empty p shells aren't projected on, so their neighbours' counts and shares take in part of that weight.", "These states are calculated without spin–orbit coupling, which would split Pb 6p.", "The remaining notes are on the crystal's structure and ground state.", "The gap in r²SCAN is typically 20 to 30% too narrow, by our tests.", "With spin–orbit coupling a gap in r²SCAN is usually too narrow, so it needn't be nearer the real one than the gap without."], "caution": "The crystal's structure or ground state is in some doubt; see the notes after the results.", "structure": {"cell": {"a": 5.495, "c": 20.831}, "sites": [["K", "6c", 0, 0, 0.2019], ["Pb", "3a", 0, 0, 0], ["S", "6c", 0, 0, 0.4022], ["O", "6c", 0, 0, 0.3315], ["O", "18h", 0.1471, 0.8529, 0.5734]], "relaxed_in": "r²SCAN", "starting_structure": "a measured one from the Crystallography Open Database"}, "values": {"filled_shells": {"K 3p": {"electrons_per_atom": 6.0, "centre_eV": -11.2, "lower_mark_eV": -11.4, "upper_mark_eV": -11.0}, "Pb 6s": {"electrons_per_atom": 1.9, "centre_eV": -4.94, "lower_mark_eV": -7.6, "upper_mark_eV": -0.9}, "Pb 6p": {"electrons_per_atom": 0.8, "centre_eV": -3.9, "lower_mark_eV": -7.9, "upper_mark_eV": -1.8}, "S 3p": {"electrons_per_atom": 1.2, "centre_eV": -5.99, "lower_mark_eV": -6.5, "upper_mark_eV": -4.6}, "O 2p": {"electrons_per_atom": 4.9, "centre_eV": -2.75, "lower_mark_eV": -6.6, "upper_mark_eV": -0.4}}, "shares_within_0.3_eV_of_the_valence_band_top_percent": {"O 2p": 88, "Pb 6s": 10, "the rest": 2}, "shares_within_0.3_eV_of_the_conduction_band_bottom_percent": {"Pb 6p": 81, "O 2p": 7, "S 3p": 2, "the rest": 11}, "shares_of_the_highest_filled_state_percent": {"O 2p": 85, "Pb 6s": 13, "the rest": 2}, "shares_of_the_lowest_empty_state_percent": {"Pb 6p": 80, "O 2p": 5, "S 3p": 2, "the rest": 13}}, "ground_state": {"method": "r²SCAN", "program": "our DFT code", "energy_above_hull_meV_per_atom": 0, "magnetic_order": "none"}, "notes_on_the_results": {"notes": ["The highest energy at which K 3p holds most of the states is −10.96 eV, and the next band begins 1.40 eV above that.", "The remaining notes are on the crystal's structure and ground state.", "Learned potentials relaxed some other structures of this formula and put them higher, and DFT didn't calculate them, so one may still be lower."]}, "run_times": {"this_property": ["Our DFT code, r²SCAN single point with density of states (13 atoms, 6×6×6 k-mesh, 12×12×12 k-mesh for the density of states): 13 s on 16 vCPUs (AMD EPYC)."]}}